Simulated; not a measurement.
{"material": "amorphous Ni₇₁P₂₃Si₆", "nominal_atomic_percent": {"Ni": 71.0, "P": 23.0, "Si": 6.0}, "how_its_cells_were_made": "The learned potential PET-MAD-S 1.6 cooled 6 melts of about 100 atoms (starting temperature 1500 to 1800 K) at 17 to 20 K/ps, with its pressure corrected to DFT's, to 45% of their starting temperature, and then to 300 K in a few ps. VASP, in r²SCAN at one k-point, with collinear spin from a ferromagnetic start, then relaxed each glass's atoms and volume at 0 K. So fast a quench leaves more disorder than a real glass has, and the composition may really crystallise or unmix.", "cell": "Number 2 of 6. One cell's values scatter about the glass's.", "atoms_in_the_cell": {"Ni": 73, "P": 24, "Si": 6}, "structure": {"method": "A learned potential's quench, relaxed in r²SCAN by VASP.", "cubic_cell_side_angstrom": 10.416, "positions_angstrom": {"Ni": [[2.82, 9.03, 8.72], [5.24, 2.18, 8.45], [1.29, 3.01, 0.92], [3.57, 0.48, 3.83], [1.44, 0.62, 2.31], [6.56, 0.18, 9.11], [6.08, 2.22, 6.02], [5.63, 1.53, 0.48], [7.26, 9.7, 6.96], [0.07, 8.5, 1.7], [8.28, 9.85, 4.73], [10.08, 0.49, 0.59], [0.64, 8.48, 6.86], [6.52, 3.51, 3.94], [5.08, 8.73, 9.91], [8.17, 6.77, 9.3], [5.73, 10.3, 5.03], [2.95, 1.06, 7.89], [3.81, 3.25, 6.67], [7.5, 2.77, 1.6], [4.63, 5.56, 0.82], [0.55, 0.91, 7.04], [6.66, 9.61, 1.42], [2.47, 8.83, 2.71], [5.77, 7.59, 6.88], [4.54, 7.82, 1.74], [2.3, 1.02, 10.28], [4.82, 9.84, 7.46], [9.36, 2.74, 10.35], [8.29, 4.0, 6.09], [1.84, 6.29, 6.73], [4.15, 5.76, 6.92], [1.54, 3.95, 6.34], [2.69, 9.83, 6.18], [7.03, 5.23, 2.03], [4.67, 7.94, 4.53], [2.17, 7.79, 4.9], [9.85, 5.87, 7.29], [5.74, 1.3, 2.84], [2.43, 5.12, 10.07], [2.95, 4.41, 2.31], [0.93, 6.42, 3.19], [3.9, 10.34, 1.28], [4.06, 2.94, 4.08], [1.26, 3.01, 3.52], [10.34, 8.7, 4.17], [10.34, 0.86, 4.35], [3.8, 3.08, 0.21], [8.41, 0.62, 2.55], [9.58, 4.4, 2.06], [2.14, 1.74, 5.39], [10.18, 5.37, 10.06], [10.28, 4.78, 4.69], [8.93, 6.8, 3.69], [2.18, 3.11, 8.69], [8.68, 7.75, 6.11], [10.13, 3.16, 7.82], [8.92, 2.75, 3.9], [0.45, 9.68, 9.02], [2.16, 7.07, 1.08], [8.41, 9.24, 10.01], [6.06, 4.36, 7.35], [5.59, 6.37, 9.07], [5.0, 5.47, 3.36], [6.65, 7.6, 3.01], [8.17, 4.31, 8.63], [2.93, 5.11, 4.78], [8.86, 0.95, 8.63], [6.76, 5.98, 5.11], [6.15, 3.92, 10.14], [1.3, 7.12, 9.0], [8.58, 1.47, 6.2], [8.42, 7.21, 1.24]], "P": [[4.31, 0.41, 9.49], [9.41, 9.82, 7.03], [8.56, 8.83, 2.74], [10.14, 2.07, 2.19], [1.09, 5.15, 1.46], [0.0, 2.69, 5.62], [8.2, 4.61, 0.31], [1.12, 4.94, 8.3], [6.79, 8.28, 5.12], [0.56, 1.63, 9.17], [4.16, 1.13, 6.04], [6.83, 8.43, 8.64], [7.37, 2.46, 7.85], [0.17, 6.83, 5.37], [1.63, 10.0, 4.35], [5.06, 9.54, 2.97], [3.5, 7.16, 9.81], [10.0, 7.79, 10.09], [6.3, 7.0, 0.73], [5.02, 4.5, 5.34], [3.46, 7.87, 6.73], [7.27, 1.38, 4.38], [8.23, 4.82, 3.89], [7.81, 0.92, 0.37]], "Si": [[3.15, 2.05, 2.14], [1.81, 9.36, 0.56], [3.17, 6.68, 3.15], [4.27, 4.35, 8.78], [5.27, 3.54, 1.94], [7.58, 6.02, 7.25]]}}, "density": {"method": "The volume that VASP's r²SCAN gave after the learned potential's quench.", "known_error": "Against 31 measured amorphous metals it was 3% high on average, and its root-mean-square error in a change was 9%.", "g_per_cm3": 7.64}}